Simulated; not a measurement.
{"formula": "Mg6Au10Zn", "space_group": "P-31m", "property": "Bader charges", "method": {"name": "r²SCAN, with Bader's analysis of the density", "program": "our DFT code", "known_error": "In our tests on over 100 crystals, our DFT code's and VASP's mean charges of an element differed by 0.01 e in the median, and by about 0.3 e at most, in perchlorates, where our DFT code's match a calculation with all the electrons."}, "notes": ["Sites are numbered by element in the order of the structure's list, and are given only where an element's atoms differ by 0.05 e or more.", "A Bader charge is not an oxidation state: in a salt it's usually smaller, and in an alloy it also counts how the atoms share the space.", "Our own script averages the atoms' charges, and gives any maximum of the density on a bond between two like atoms of a non-metal or metalloid to those atoms.", "Electrons between the atoms, as in an electride, count as an atom's unless the density has a maximum there.", "The values leave out spin–orbit coupling."], "values": {"mean_charges_e": {"Mg": 1.63, "Au": -1.01, "Zn": 0.36}, "charges_of_unlike_sites_e": {"Au1": -1.18, "Au2": -0.7, "Au3": -1.06}, "mean_basin_volumes_Å3": {"Mg": 5.6, "Au": 25.3, "Zn": 14.3}}, "structure": {"cell": {"a": 7.967, "c": 5.473}, "sites": [["Mg", "6k", 0.3734, 0, 0.2141], ["Au", "2c", "1/3", "2/3", 0], ["Au", "2d", "1/3", "2/3", 0.5], ["Au", "6k", 0.2747, 0, 0.6995], ["Zn", "1a", 0, 0, 0]], "relaxed_in": "r²SCAN", "starting_structure": "a calculated one from the Alexandria database"}, "ground_state": {"method": "r²SCAN", "program": "our DFT code", "energy_above_hull_meV_per_atom": 75, "magnetic_order": "none"}, "run_times": {"this_property": ["Our DFT code, r²SCAN single point with Bader charges (17 atoms, 324 k-points): 21 s on 16 vCPUs (Intel Xeon)."]}}